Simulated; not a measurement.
{"series": "dissociative adsorption, as the crystal changes (reaction: AsH₃(g) → AsH₂* + H*; face: (001)-β2(2×4); cover of the other sites: none; site: a threefold atom at the trench's edge and the dimer atom that it bears)", "what_changes": "the crystal", "about": "These values are gathered from the members' own records, and the series may have further members that aren't given here. A pair of members is compared in the methods that have both. The methods disagree on it if two put it in opposite orders, each by more than any stated margin, and it's otherwise too close to tell if one is within that margin. Signs are counted likewise. A percentage is null where the mean size is within the margin. Agreement between methods doesn't show that they're right.", "quantities": [{"quantity": "the barrier from the lowest earlier minimum on the surface to the saddle, in eV", "methods_and_checks": ["Plane-wave PAW DFT on slabs in the DFT code, with no zero-point terms. A learned potential proposed the structures, r²SCAN+rVV10 converged them, and any other method is a single point on those. This sort of step missed our check against measurements. Against 3 measured activation energies of hydrides' and HCl's sticking on Si(001) and Ge(001), with zero-point terms added and the lowest of our mechanisms for each, r²SCAN+rVV10 was off by 0.33 eV on average (98% of their mean size), and too low in each. On the same structures the error was 0.26 eV (77%) in HSE06-D3(BJ), 0.21 eV (62%) in rev-vdW-DF2, 0.19 eV (57%) in RPBE. An apparent activation energy of sticking is only a rough measure of the saddle's energy from the gas. RPBE has no dispersion term, so can put a state that dispersion binds, as it does a large adsorbed molecule, far too high. The methods' agreement is therefore also counted without it."], "members": [{"member": "GaAs, at a threefold atom at the trench's edge and the dimer atom that it bears (bare Ga and bare As)", "r²SCAN+rVV10": 1.04, "HSE06-D3(BJ)": 1.12, "rev-vdW-DF2": 1.01, "RPBE": 0.96, "ωB97M-V": 1.37}, {"member": "InAs, at a threefold atom at the trench's edge and the dimer atom that it bears (bare In and bare As)", "r²SCAN+rVV10": 1.01, "HSE06-D3(BJ)": 1.09, "rev-vdW-DF2": 0.99, "RPBE": 0.91}], "agreement": {"margin": 0.03, "all methods but RPBE": {"on_each_member's_sign": {"agree": 2, "disagree": 0}, "on_each_pair's_order": {"agree": 0, "disagree": 0, "too_close_to_tell": 1}}, "all methods": {"on_each_member's_sign": {"agree": 2, "disagree": 0}, "on_each_pair's_order": {"agree": 0, "disagree": 0, "too_close_to_tell": 1}}, "HSE06-D3(BJ) against r²SCAN+rVV10": {"on_each_member's_sign": {"agree": 2, "disagree": 0}, "on_each_pair's_order": {"agree": 0, "disagree": 0, "too_close_to_tell": 1}, "mean_difference": 0.08, "mean_absolute_difference_as_percent_of_the_mean_size": 7.8, "mean_absolute_difference_in_changes_between_members_as_percent_of_their_mean_size": 0.0}, "rev-vdW-DF2 against r²SCAN+rVV10": {"on_each_member's_sign": {"agree": 2, "disagree": 0}, "on_each_pair's_order": {"agree": 0, "disagree": 0, "too_close_to_tell": 1}, "mean_difference": -0.025, "mean_absolute_difference_as_percent_of_the_mean_size": 2.4, "mean_absolute_difference_in_changes_between_members_as_percent_of_their_mean_size": 33.3}, "RPBE against r²SCAN+rVV10": {"on_each_member's_sign": {"agree": 2, "disagree": 0}, "on_each_pair's_order": {"agree": 0, "disagree": 0, "too_close_to_tell": 1}, "mean_difference": -0.09, "mean_absolute_difference_as_percent_of_the_mean_size": 8.8, "mean_absolute_difference_in_changes_between_members_as_percent_of_their_mean_size": 66.7}}}, {"quantity": "the largest rise on the whole way from the reactants to the products, any desorption included, in eV", "methods_and_checks": ["Plane-wave PAW DFT on slabs in the DFT code, with no zero-point terms. A learned potential proposed the structures, r²SCAN+rVV10 converged them, and any other method is a single point on those. This sort of step missed our check against measurements. Against 3 measured activation energies of hydrides' and HCl's sticking on Si(001) and Ge(001), with zero-point terms added and the lowest of our mechanisms for each, r²SCAN+rVV10 was off by 0.33 eV on average (98% of their mean size), and too low in each. On the same structures the error was 0.26 eV (77%) in HSE06-D3(BJ), 0.21 eV (62%) in rev-vdW-DF2, 0.19 eV (57%) in RPBE. An apparent activation energy of sticking is only a rough measure of the saddle's energy from the gas. RPBE has no dispersion term, so can put a state that dispersion binds, as it does a large adsorbed molecule, far too high. The methods' agreement is therefore also counted without it."], "members": [{"member": "GaAs, at a threefold atom at the trench's edge and the dimer atom that it bears (bare Ga and bare As)", "r²SCAN+rVV10": 1.04, "HSE06-D3(BJ)": 1.12, "rev-vdW-DF2": 1.01, "RPBE": 0.96, "ωB97M-V": 1.37}, {"member": "InAs, at a threefold atom at the trench's edge and the dimer atom that it bears (bare In and bare As)", "r²SCAN+rVV10": 1.01, "HSE06-D3(BJ)": 1.09, "rev-vdW-DF2": 0.99, "RPBE": 0.91}], "agreement": {"margin": 0.03, "all methods but RPBE": {"on_each_member's_sign": {"agree": 2, "disagree": 0}, "on_each_pair's_order": {"agree": 0, "disagree": 0, "too_close_to_tell": 1}}, "all methods": {"on_each_member's_sign": {"agree": 2, "disagree": 0}, "on_each_pair's_order": {"agree": 0, "disagree": 0, "too_close_to_tell": 1}}, "HSE06-D3(BJ) against r²SCAN+rVV10": {"on_each_member's_sign": {"agree": 2, "disagree": 0}, "on_each_pair's_order": {"agree": 0, "disagree": 0, "too_close_to_tell": 1}, "mean_difference": 0.08, "mean_absolute_difference_as_percent_of_the_mean_size": 7.8, "mean_absolute_difference_in_changes_between_members_as_percent_of_their_mean_size": 0.0}, "rev-vdW-DF2 against r²SCAN+rVV10": {"on_each_member's_sign": {"agree": 2, "disagree": 0}, "on_each_pair's_order": {"agree": 0, "disagree": 0, "too_close_to_tell": 1}, "mean_difference": -0.025, "mean_absolute_difference_as_percent_of_the_mean_size": 2.4, "mean_absolute_difference_in_changes_between_members_as_percent_of_their_mean_size": 33.3}, "RPBE against r²SCAN+rVV10": {"on_each_member's_sign": {"agree": 2, "disagree": 0}, "on_each_pair's_order": {"agree": 0, "disagree": 0, "too_close_to_tell": 1}, "mean_difference": -0.09, "mean_absolute_difference_as_percent_of_the_mean_size": 8.8, "mean_absolute_difference_in_changes_between_members_as_percent_of_their_mean_size": 66.7}}}, {"quantity": "the saddle's energy from the gas, in eV", "methods_and_checks": ["Plane-wave PAW DFT on slabs in the DFT code, with no zero-point terms. A learned potential proposed the structures, r²SCAN+rVV10 converged them, and any other method is a single point on those. This sort of step missed our check against measurements. Against 3 measured activation energies of hydrides' and HCl's sticking on Si(001) and Ge(001), with zero-point terms added and the lowest of our mechanisms for each, r²SCAN+rVV10 was off by 0.33 eV on average (98% of their mean size), and too low in each. On the same structures the error was 0.26 eV (77%) in HSE06-D3(BJ), 0.21 eV (62%) in rev-vdW-DF2, 0.19 eV (57%) in RPBE. An apparent activation energy of sticking is only a rough measure of the saddle's energy from the gas. RPBE has no dispersion term, so can put a state that dispersion binds, as it does a large adsorbed molecule, far too high. The methods' agreement is therefore also counted without it."], "members": [{"member": "GaAs, at a threefold atom at the trench's edge and the dimer atom that it bears (bare Ga and bare As)", "r²SCAN+rVV10": 0.37, "HSE06-D3(BJ)": 0.25, "rev-vdW-DF2": 0.5, "RPBE": 0.92, "ωB97M-V": 0.68}, {"member": "InAs, at a threefold atom at the trench's edge and the dimer atom that it bears (bare In and bare As)", "r²SCAN+rVV10": 0.44, "HSE06-D3(BJ)": 0.35, "rev-vdW-DF2": 0.55, "RPBE": 0.93}], "agreement": {"margin": 0.03, "all methods but RPBE": {"on_each_member's_sign": {"agree": 2, "disagree": 0}, "on_each_pair's_order": {"agree": 1, "disagree": 0}}, "all methods": {"on_each_member's_sign": {"agree": 2, "disagree": 0}, "on_each_pair's_order": {"agree": 0, "disagree": 0, "too_close_to_tell": 1}}, "HSE06-D3(BJ) against r²SCAN+rVV10": {"on_each_member's_sign": {"agree": 2, "disagree": 0}, "on_each_pair's_order": {"agree": 1, "disagree": 0}, "mean_difference": -0.105, "mean_absolute_difference_as_percent_of_the_mean_size": 25.9, "mean_absolute_difference_in_changes_between_members_as_percent_of_their_mean_size": 42.9}, "rev-vdW-DF2 against r²SCAN+rVV10": {"on_each_member's_sign": {"agree": 2, "disagree": 0}, "on_each_pair's_order": {"agree": 1, "disagree": 0}, "mean_difference": 0.12, "mean_absolute_difference_as_percent_of_the_mean_size": 29.6, "mean_absolute_difference_in_changes_between_members_as_percent_of_their_mean_size": 28.6}, "RPBE against r²SCAN+rVV10": {"on_each_member's_sign": {"agree": 2, "disagree": 0}, "on_each_pair's_order": {"agree": 0, "disagree": 0, "too_close_to_tell": 1}, "mean_difference": 0.52, "mean_absolute_difference_as_percent_of_the_mean_size": 128.4, "mean_absolute_difference_in_changes_between_members_as_percent_of_their_mean_size": 85.7}}}, {"quantity": "the adsorption energy, in eV", "methods_and_checks": ["Plane-wave PAW DFT on slabs in the DFT code, with no zero-point terms. A learned potential proposed the structures, r²SCAN+rVV10 converged them, and any other method is a single point on those. This sort of step missed our check against measurements. Against 3 measured activation energies of hydrides' and HCl's sticking on Si(001) and Ge(001), with zero-point terms added and the lowest of our mechanisms for each, r²SCAN+rVV10 was off by 0.33 eV on average (98% of their mean size), and too low in each. On the same structures the error was 0.26 eV (77%) in HSE06-D3(BJ), 0.21 eV (62%) in rev-vdW-DF2, 0.19 eV (57%) in RPBE. An apparent activation energy of sticking is only a rough measure of the saddle's energy from the gas. RPBE has no dispersion term, so can put a state that dispersion binds, as it does a large adsorbed molecule, far too high. The methods' agreement is therefore also counted without it."], "members": [{"member": "GaAs, at a threefold atom at the trench's edge and the dimer atom that it bears (bare Ga and bare As)", "r²SCAN+rVV10": -0.68, "HSE06-D3(BJ)": -0.87, "rev-vdW-DF2": -0.52, "RPBE": -0.04, "ωB97M-V": -0.69}, {"member": "InAs, at a threefold atom at the trench's edge and the dimer atom that it bears (bare In and bare As)", "r²SCAN+rVV10": -0.57, "HSE06-D3(BJ)": -0.75, "rev-vdW-DF2": -0.44, "RPBE": 0.02}], "agreement": {"margin": 0.03, "all methods but RPBE": {"on_each_member's_sign": {"agree": 2, "disagree": 0}, "on_each_pair's_order": {"agree": 1, "disagree": 0}}, "all methods": {"on_each_member's_sign": {"agree": 1, "disagree": 0, "too_close_to_tell": 1}, "on_each_pair's_order": {"agree": 1, "disagree": 0}}, "HSE06-D3(BJ) against r²SCAN+rVV10": {"on_each_member's_sign": {"agree": 2, "disagree": 0}, "on_each_pair's_order": {"agree": 1, "disagree": 0}, "mean_difference": -0.185, "mean_absolute_difference_as_percent_of_the_mean_size": 29.6, "mean_absolute_difference_in_changes_between_members_as_percent_of_their_mean_size": 9.1}, "rev-vdW-DF2 against r²SCAN+rVV10": {"on_each_member's_sign": {"agree": 2, "disagree": 0}, "on_each_pair's_order": {"agree": 1, "disagree": 0}, "mean_difference": 0.145, "mean_absolute_difference_as_percent_of_the_mean_size": 23.2, "mean_absolute_difference_in_changes_between_members_as_percent_of_their_mean_size": 27.3}, "RPBE against r²SCAN+rVV10": {"on_each_member's_sign": {"agree": 1, "disagree": 0, "too_close_to_tell": 1}, "on_each_pair's_order": {"agree": 1, "disagree": 0}, "mean_difference": 0.615, "mean_absolute_difference_as_percent_of_the_mean_size": 98.4, "mean_absolute_difference_in_changes_between_members_as_percent_of_their_mean_size": 45.5}}}, {"quantity": "the reaction energy, in eV", "methods_and_checks": ["Plane-wave PAW DFT on slabs in the DFT code, with no zero-point terms. A learned potential proposed the structures, r²SCAN+rVV10 converged them, and any other method is a single point on those. This sort of step missed our check against measurements. Against 3 measured activation energies of hydrides' and HCl's sticking on Si(001) and Ge(001), with zero-point terms added and the lowest of our mechanisms for each, r²SCAN+rVV10 was off by 0.33 eV on average (98% of their mean size), and too low in each. On the same structures the error was 0.26 eV (77%) in HSE06-D3(BJ), 0.21 eV (62%) in rev-vdW-DF2, 0.19 eV (57%) in RPBE. An apparent activation energy of sticking is only a rough measure of the saddle's energy from the gas. RPBE has no dispersion term, so can put a state that dispersion binds, as it does a large adsorbed molecule, far too high. The methods' agreement is therefore also counted without it."], "members": [{"member": "GaAs, at a threefold atom at the trench's edge and the dimer atom that it bears (bare Ga and bare As)", "r²SCAN+rVV10": -0.96, "HSE06-D3(BJ)": -1.17, "rev-vdW-DF2": -0.75, "RPBE": -0.29, "ωB97M-V": -1.04}, {"member": "InAs, at a threefold atom at the trench's edge and the dimer atom that it bears (bare In and bare As)", "r²SCAN+rVV10": -0.85, "HSE06-D3(BJ)": -1.05, "rev-vdW-DF2": -0.66, "RPBE": -0.24}], "agreement": {"margin": 0.03, "all methods but RPBE": {"on_each_member's_sign": {"agree": 2, "disagree": 0}, "on_each_pair's_order": {"agree": 1, "disagree": 0}}, "all methods": {"on_each_member's_sign": {"agree": 2, "disagree": 0}, "on_each_pair's_order": {"agree": 1, "disagree": 0}}, "HSE06-D3(BJ) against r²SCAN+rVV10": {"on_each_member's_sign": {"agree": 2, "disagree": 0}, "on_each_pair's_order": {"agree": 1, "disagree": 0}, "mean_difference": -0.205, "mean_absolute_difference_as_percent_of_the_mean_size": 22.7, "mean_absolute_difference_in_changes_between_members_as_percent_of_their_mean_size": 9.1}, "rev-vdW-DF2 against r²SCAN+rVV10": {"on_each_member's_sign": {"agree": 2, "disagree": 0}, "on_each_pair's_order": {"agree": 1, "disagree": 0}, "mean_difference": 0.2, "mean_absolute_difference_as_percent_of_the_mean_size": 22.1, "mean_absolute_difference_in_changes_between_members_as_percent_of_their_mean_size": 18.2}, "RPBE against r²SCAN+rVV10": {"on_each_member's_sign": {"agree": 2, "disagree": 0}, "on_each_pair's_order": {"agree": 1, "disagree": 0}, "mean_difference": 0.64, "mean_absolute_difference_as_percent_of_the_mean_size": 70.7, "mean_absolute_difference_in_changes_between_members_as_percent_of_their_mean_size": 54.5}}}]}